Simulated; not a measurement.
{"formula": "URh2Ge2", "space_group": "P4/nmm", "property": "plasma frequency and Fermi velocity", "method": {"name": "r²SCAN", "program": "The DFT code and BoltzTraP2 26.3.1", "known_error": "In our tests on 28 metals, its plasma frequencies missed the measured ones by 13% in the median and were mostly too high, most of all in the magnets Fe and FeSn, at 1.7 and 2.6 times the measured."}, "notes": ["BoltzTraP2 interpolated the bands from 429 irreducible k-points. The sums over the Fermi surface are at 300 K, without spin–orbit coupling. The plasma frequency is Drude's, unscreened. All electrons are taken to have one mean free path λ, which isn't calculated. Correlations that make electrons heavier are left out.", "In reality an actinide's 5f bands are much changed by spin–orbit coupling and by correlation, which are left out, so these figures are only a rough guide wherever those bands reach the Fermi level.", "These are the figures of the magnetic order that is given, and can change much with that order.", "The remaining notes are on the crystal's structure and ground state.", "A real form can lie above another if it is made at high pressure or temperature. DFT can also misrank two forms, as r²SCAN puts rutile above anatase, and hcp Co above bcc.", "A partly filled 5f shell has several states in r²SCAN, and a calculation can end in one that is up to 0.1 eV per atom above the lowest, with another gap and another ranking of the magnetic orders. In our tests, r²SCAN's volumes for metals with moments on uranium ran from 4% too small to 7% too large.", "DFT can miss strong correlation in the 5f bands of uranium, so the real states at the Fermi level may be quite different.", "r²SCAN can give a metal moments that are too large, or that the real one lacks, and can choose the wrong order."], "caution": "The crystal's structure or ground state is in some doubt; see the notes after the results.", "values": {"plasma_frequency_eV": 3.21, "rms_fermi_velocity_1e5_m_per_s": 3.23, "resistivity_times_mean_free_path_1e-16_ohm_m2": 16.2, "lowest_plasma_frequency_eV": 1.88, "highest_plasma_frequency_eV": 3.7, "resistivity_times_mean_free_path_along_best_axis_1e-16_ohm_m2": 12.4, "resistivity_times_mean_free_path_along_worst_axis_1e-16_ohm_m2": 41.0}, "structure": {"origin_choice": 2, "cell": {"a": 4.248, "c": 9.878}, "sites": [["U", "2c", 0.25, 0.25, 0.2581], ["Rh", "2a", 0.75, 0.25, 0], ["Rh", "2c", 0.25, 0.25, 0.6266], ["Ge", "2b", 0.75, 0.25, 0.5], ["Ge", "2c", 0.25, 0.25, 0.8696]], "relaxed_in": "r²SCAN", "starting_structure": "a calculated one from the Materials Project"}, "ground_state": {"method": "r²SCAN", "program": "dft", "energy_above_hull_meV_per_atom": 7, "magnetic_order": "antiferromagnetic"}, "notes_on_the_results": {"notes": ["The plasma frequency is 3.70 eV in the ab plane and 1.88 along c, with a root mean square of 3.21. On their own k-mesh, these sums have 0.67 states per eV and atom at the Fermi level.", "The resistivity times λ is 12.4 × 10⁻¹⁶ Ω m² in the ab plane and 41.0 along c, with a harmonic mean of 16.2.", "The remaining notes are on the crystal's structure and ground state.", "The crystal lies 7 meV per atom above another structure of this formula, one from the Materials Project in space group I4/mmm.", "The ground state's moments on uranium are the spins alone, without the orbital moments that spin–orbit coupling brings. The real moments on uranium, and their order, may be quite different, and in many such metals they vanish."]}, "run_times": {"this_property": ["r²SCAN single point with band energies, 8 runs (20 atoms, 256 k-points, spin-polarised): from 61 s (bands at 40 k-points) to 4.1 min (bands at 320 k-points) on 16 vCPUs (AMD EPYC), summing to 20 min.", "BoltzTraP2, band interpolation and Boltzmann transport, 4 runs (20 atoms, 36 bands): from 4 s (40 irreducible k-points) to 9 s (429 irreducible k-points) on 4 vCPUs (AMD EPYC), summing to 24 s.", "Together these used 5.3 vCPU-hours."]}}